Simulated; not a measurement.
{"formula": "K2CoBr2F2", "space_group": "C2/m", "property": "relaxed structure and formation energy", "method": {"name": "r²SCAN+U (U = 2.3 eV on Co)", "program": "dft", "known_error": "On oxides and halides with a U in our tests, it missed measured formation enthalpies by 0.03 eV per atom and volumes by 1% on average. Its competing phases and elements may have used any of our builds. Put on one zero, their energies agreed within 0.13 meV per atom in nine of ten, but about one magnetic run in fifty ended in another state."}, "notes": ["A learned potential took the relaxation's first steps, and DFT finished it. No distortion of lower symmetry was looked for, except any that an order of spins or orbitals brings, so the crystal may be unstable against one.", "The hull is built from a list of measured and predicted phases of these elements, in the same method. Most of those were relaxed by a learned potential and then loosely by DFT, which in a few left the potential's cell as it was.", "The energies of the metals with a U, and of O₂, F₂ and Cl₂, each have a shift that is fitted to measured formation enthalpies.", "In our tests on fluorides of Cr and Co, the method favoured the metal's higher valence by about 0.2 eV per metal atom, which bears on the energy above the hull.", "The formation energy is relative to bcc K, Co's fitted energy, solid Br₂ and F₂'s fitted energy.", "Our list of phases has no other structure of this formula, so none was compared.", "In our tests on five chlorides and bromides, the gap in r²SCAN with a U was up to 1.5 eV too narrow. We have tested no fluoride, whose gap may be several eV too narrow.", "r²SCAN+U can choose the wrong magnetic order, or give one to a crystal that really has none."], "caution": "Some of these results are doubtful; see the notes after them.", "values": {"formation_energy_eV_per_atom": -2.11, "energy_above_hull_meV_per_atom": 39, "band_gap_eV": 3.53, "gap_is_direct": false, "least_direct_gap_eV": 3.55, "density_g_per_cm3": 3.5, "volume_Å3_per_atom": 22.73, "magnetic_order": "ferromagnetic", "kind_of_order_is_decided_in_this_method": false, "net_moment_μB_per_formula_unit": 3.0, "dimensions_of_bonding": 3, "is_polar": false, "nearest_neighbours_Å": {"Co–F": 1.92, "K–F": 2.57, "Co–Br": 2.73}, "neighbours": {"K": "3 F (2 at 2.57 and 1 at 2.63 Å) and 5 Br (1 at 3.39, 2 at 3.47 and 2 at 3.53 Å) [1 more Br at 4.23 Å]", "Co": "2 F at 1.92 Å (180° apart) and 4 Br at 2.73 Å [CoF₂Br₄ octahedron, angles 86 to 94°]", "Br": "2 Co at 2.73 Å (94° apart) and 5 K (1 at 3.39, 2 at 3.47 and 2 at 3.53 Å)", "F": "1 Co at 1.92 Å and 3 K (2 at 2.57 and 1 at 2.63 Å)"}, "shortest_distances_of_other_pairs_Å": {"K–Co": 3.8, "K–K": 3.95}, "lowest_mixture_of_other_formulas": [{"formula": "KBr", "space_group": "Fm-3m", "share_of_atoms": 0.571, "formation_energy_eV_per_atom": -1.988, "structure_is_from": "the Materials Project"}, {"formula": "CoF2", "space_group": "P4_2/mnm", "share_of_atoms": 0.429, "formation_energy_eV_per_atom": -2.363, "structure_is_from": "the Materials Project"}], "energy_above_that_mixture_meV_per_atom": 39}, "structure": {"cell": {"a": 12.605, "b": 4.002, "c": 7.415, "beta": 121.72}, "sites": [["K", "4i", 0.1874, 0, 0.733], ["Co", "2a", 0, 0, 0], ["Br", "4i", 0.4513, 0, 0.7164], ["F", "4i", 0.1705, 0, 0.0713]], "relaxed_in": "r²SCAN+U (U = 2.3 eV on Co)", "before_relaxation": {"source": "a calculated one from the Alexandria database", "space_group": "C2/m", "cell": {"a": 12.888, "b": 4.043, "c": 7.472, "beta": 121.3}, "sites": [["K", "4i", 0.1898, 0, 0.7335], ["Co", "2a", 0, 0, 0], ["Br", "4i", 0.4525, 0, 0.7191], ["F", "4i", 0.1684, 0, 0.0712]]}}, "notes_on_the_results": {"notes": ["Another state ties with parallel spins, which are shown by convention.", "Through its 4 Br and 2 F, Co shares edges with 2 Co. That count leaves out K.", "The magnetic order is undecided, since the lowest states are too close to rank with confidence.", "Occupations of the d shells' natural orbitals, out of 1 for each spin, with U = 2.3 eV on Co: Co, majority 1.00 × 4, 0.98 and minority 1.00, 0.99, 0.13, 0.08, 0.04.", "The electrons with a U may settle in several states, and this is the lowest that a search found in this cell.", "The band gap is indirect, from the zone-boundary point k = (0.5, 0.5, 0) to the zone-boundary point k = (1, 0, 0). Both edges of the gap belong to the minority spin. The least direct gap within one spin lies at the zone-boundary point k = (0.5, 0.5, 0). Here k is in the reciprocal axes of the conventional cell."]}, "run_times": {"relaxation_and_ground_state": ["The learned potential PET-OMat, first guess at the structure, which DFT may not use (7 atoms): 7 s on 4 vCPUs (Intel Xeon).", "r²SCAN+U single point, 18 runs: from 6 s (7 atoms, 45 k-points, light settings) to 40 s (7 atoms, 240 k-points, spin-polarised) on 4 vCPUs (Intel Xeon), summing to 4.6 min.", "r²SCAN+U single point, 3 runs (spin-polarised): from 8 s (28 atoms, 12 k-points, light settings) to 12 s (7 atoms, 288 k-points) on 16 vCPUs, summing to 29 s.", "r²SCAN+U search for the lowest filling of the orbitals, 2 runs (7 atoms, 24 k-points, spin-polarised, light settings): 14 to 75 s each on 4 vCPUs (Intel Xeon).", "r²SCAN+U relaxation (7 atoms, 60 k-points, spin-polarised, 5 steps): 7 s on 16 vCPUs (AMD EPYC).", "r²SCAN+U single point with band energies, 2 runs (7 atoms, 288 k-points, spin-polarised): 10 s (bands at 28 k-points) and 12 s (bands at 111 k-points) on 16 vCPUs (Intel Xeon).", "Together these used 40 vCPU-minutes."]}}